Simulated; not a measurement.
{"formula": "La3ScSb2", "space_group": "Immm", "property": "relaxed structure and formation energy", "method": {"name": "r²SCAN+rVV10", "program": "dft", "known_error": "On compounds with a large volume per atom in our tests, it missed measured formation enthalpies by 0.06 eV per atom and volumes by 1.7% on average. Its competing phases and elements may have used any of our builds. Put on one zero, their energies agreed within 0.13 meV per atom in nine of ten, but about one magnetic run in fifty ended in another state."}, "notes": ["A learned potential took the relaxation's first steps, and DFT finished it. No distortion of lower symmetry was looked for, except any that an order of spins or orbitals brings, so the crystal may be unstable against one.", "The values with spin–orbit coupling rest on a further run, with no atom moved and the spins started along c. All the others leave it out.", "The hull is built from a list of measured and predicted phases of these elements, in the same method. Most of those were relaxed by a learned potential and then loosely by DFT, which in a few left the potential's cell as it was.", "In our tests the cohesive energies of 22 transition metals missed by 0.4 eV per atom on average, and a compound carries its elements' errors in proportion.", "The states at the Fermi level are averaged over about 0.1 eV.", "A label such as La1 counts that element's sites, in the structure's order.", "The formation energy is relative to double hcp La, hcp Sc (ferromagnetic in r²SCAN+rVV10, unlike the real metal; the moments lower that metal by about 40 meV per Sc atom) and rhombohedral Sb.", "Our list of phases has no other structure of this formula, so none was compared.", "r²SCAN+rVV10 can give a metal moments that are too large, or that the real one lacks, and can choose the wrong order."], "values": {"formation_energy_eV_per_atom": -1.014, "energy_above_hull_meV_per_atom": 53, "cohesive_energy_eV_per_atom": 4.76, "band_gap_eV": 0.0, "states_at_fermi_level_per_eV_per_atom": 0.87, "unenhanced_sommerfeld_coefficient_mJ_per_K2_per_mol_of_atoms": 2.04, "density_g_per_cm3": 6.33, "volume_Å3_per_atom": 30.82, "magnetic_order": "ferromagnetic", "kind_of_order_is_decided_in_this_method": true, "net_moment_μB_per_formula_unit": 3.01, "formation_energy_with_spin_orbit_eV_per_atom": -1.016, "band_gap_with_spin_orbit_eV": 0.0, "states_at_fermi_level_with_spin_orbit_per_eV_per_atom": 0.86, "dimensions_of_bonding": 3, "is_polar": false, "nearest_neighbours_Å": {"Sc–Sb": 3.18, "La–Sc": 3.26, "La–Sb": 3.31}, "neighbours": {"La1": "4 Sc at 3.26 Å, 4 Sb at 3.31 Å and 4 La at 3.81 Å [distorted cuboctahedron]", "La2": "5 Sb (1 at 3.35 and 4 at 3.36 Å), 6 La (2 at 3.81 and 4 at 4.13 Å) and 2 Sc at 3.92 Å", "Sc": "4 Sb at 3.18 Å and 8 La (4 at 3.26 and 4 at 3.92 Å)", "Sb": "2 Sc at 3.18 Å and 7 La (2 at 3.31, 1 at 3.35 and 4 at 3.36 Å)"}, "lowest_mixture_of_other_formulas": [{"formula": "La2Sb", "space_group": "I4/mmm", "share_of_atoms": 0.5, "formation_energy_eV_per_atom": -1.091, "structure_is_from": "the Materials Project"}, {"formula": "LaScSb", "space_group": "I4/mmm", "share_of_atoms": 0.5, "formation_energy_eV_per_atom": -1.043, "structure_is_from": "the Materials Project"}], "energy_above_that_mixture_meV_per_atom": 53}, "structure": {"cell": {"a": 4.424, "b": 4.783, "c": 17.477}, "sites": [["La", "2a", 0, 0, 0], ["La", "4j", 0.5, 0, 0.1775], ["Sc", "2c", 0.5, 0.5, 0], ["Sb", "4j", 0.5, 0, 0.3694]], "relaxed_in": "r²SCAN+rVV10", "before_relaxation": {"source": "a calculated one from the Alexandria database", "space_group": "Immm", "cell": {"a": 4.405, "b": 4.845, "c": 17.307}, "sites": [["La", "2a", 0, 0, 0], ["La", "4j", 0.5, 0, 0.176], ["Sc", "2c", 0.5, 0.5, 0], ["Sb", "4j", 0.5, 0, 0.369]]}}, "run_times": {"relaxation_and_ground_state": ["The learned potential PET-MAD, first guess at the structure, which DFT may not use (6 atoms): 13 s on 4 vCPUs (Intel Xeon).", "r²SCAN+rVV10 single point, 10 runs (6 atoms): from 8 s (160 k-points, light settings) to 2.2 min (160 k-points, spin-polarised, light settings) on 4 vCPUs (AMD EPYC), summing to 6.5 min.", "r²SCAN+rVV10 single point, 11 runs (spin-polarised): from 9 s (12 atoms, 80 k-points, light settings) to 45 s (12 atoms, 120 k-points, light settings) on 16 vCPUs (AMD EPYC), summing to 4.3 min.", "r²SCAN+rVV10 relaxation, 3 runs (spin-polarised): from 11 s (6 atoms, 240 k-points, 5 steps) to 32 s (12 atoms, 112 k-points, 4 steps) on 16 vCPUs (AMD EPYC), summing to 72 s.", "r²SCAN+rVV10 single point with band energies (6 atoms, 512 k-points, bands at 220 k-points, spin-polarised): 24 s on 16 vCPUs (AMD EPYC).", "r²SCAN+rVV10 single point with density of states (6 atoms, 144 k-points, 1,152-point k-mesh for the density of states, spin-polarised): 13 s on 16 vCPUs (AMD EPYC).", "r²SCAN+rVV10+SOC single point with density of states (6 atoms, 144 k-points, 1,152-point k-mesh for the density of states): 29 s on 16 vCPUs (AMD EPYC).", "Together these used 2.2 vCPU-hours."]}}